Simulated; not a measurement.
{"material": "WIr₃ on AlGaAs₂(110)", "family": "metallic compounds on III–V and II–VI semiconductors", "design": {"semiconductor": "AlGaAs2", "face": "(110)", "contact": "WIr3"}, "name": "WIr₃ on AlGaAs₂(110)", "semiconductor": "AlGaAs2", "semiconductor_face": "(110)", "contact": "WIr3", "contact_structure": "relaxed from COD 1538094", "contact_space_group": "P6_3/mmc", "spin": "none, so any magnetic order is left out", "terminating_element": null, "segregated_element": null, "method": "Periodic cells of alternating semiconductor and contact, each with two interfaces and its own orientation of the contact, which takes the strain. The learned potential PET-MAD chose each cell's endings and arrangement. Our DFT code then relaxed all but the semiconductor's middle in r²SCAN (PAW, 480 eV). A barrier joins r²SCAN's Fermi level to the bulk's HSE06 band edges through the electrostatic potential in that middle, with spin–orbit coupling in the valence edge. It and the interface energy are means of the cell's two interfaces. The interface energy is against the bulk semiconductor and the strained contact, whose strain energy is the learned potential's, at the chemical potentials given, which are in the middle of any range that is left free, and against the pure element for any added atoms. That with no reservoir has each cell at the potentials that favour it least, of those that the two crystals allow with the difference between the two mixed elements held as given. A relaxation has settled once its forces are under 0.12 eV/Å and the next step promises under 0.03 eV, or once they are under 0.35 eV/Å and two steps have gained under 0.03 eV.", "check_against_measurements": {"summary": "This method failed its comparison with measurements on such contacts. Against 47 published barriers of cleanly laid contacts on III–V crystals, nearly all pure metals and two on an antimony-covered face, it was 0.30 eV off (root mean square), and 0.19 eV too low on average. The difference between two contacts on one crystal was 0.22 eV off, which is worse than the 0.17 eV of predicting none, though the difference between two semiconductors under one metal did beat that. These compounds, the ordered alloys and interface energies are unchecked. So these values are this method's, and aren't known to be a real contact's.", "properties": {}}, "notes": ["arsenic's chemical potential is against its layers as r²SCAN relaxed them, which lie much further apart than in grey arsenic", "every interface is clean and at 0 K; the search lets the outer 3 to 4 Å of each crystal mix, which for a reactive metal can take up most or all of the contact, as that may be only 11 Å thick", "the search is short and can miss the lowest arrangement, and the barriers have no image lowering or band bending", "the k-mesh is shifted to leave out the zone's centre, so states at a band's very edge aren't sampled; a negative barrier means that the Fermi level lies in the band, and its size is rough", "VASP supplied the band edges' small steps from the k-mesh to the true extrema, and the spin–orbit shift", "the two mixed elements' chemical potentials differ as the energies of formation of AlAs and GaAs do, or as nearly as the contact allows", "AlGaAs₂ is an ordered crystal, which stands for the alloy with equal parts", "a parent compound's calculated gap is 0.2 to 0.4 eV too narrow, so this crystal's is probably narrower than the real alloy's"], "caution": "Some of these results are doubtful; see the notes after them.", "electron_barrier_eV": 0.72, "hole_barrier_eV": 1.02, "hse06_band_gap_eV": 1.74, "interface_energy_J_per_m2": 1.48, "interface_energy_with_no_reservoir_J_per_m2": 1.62, "values_are": "means over the cells", "cells_without_a_result": 0, "barrier_standard_error_eV": 0.22, "barrier_standard_error_is": "from these cells' scatter", "chemical_potentials_against_the_elements_eV": {"Al": -0.79, "Ga": -0.45, "As": -0.45, "W": -0.73, "Ir": -0.24}, "cells": [{"contact_face": "(0001)", "contact_strains_percent": [5.2, 2.9], "area_angstrom2": 113.8, "formula": "Al35As66Ga30Ir97W32", "electron_barrier_eV": 0.5, "hole_barrier_eV": 1.24, "interface_energy_J_per_m2": 1.61, "k_mesh": [6, 2, 1], "largest_force_eV_per_angstrom": 0.115, "relaxation_settled": true, "thickest_mixed_layer_angstrom": 0.1, "contact_atoms": 129, "contact_atoms_over_3.6_angstrom_from_the_semiconductors": 96, "structure_from_the_learned_potential": {"lattice_angstrom": [[0.0, 5.667, 0.0], [-20.073, 0.0, 0.0], [3.652, -1.591, 43.567]], "species": ["W", "W", "W", "W", "Ir", "Ir", "Ir", "Ir", "Ir", "Ir", "Ir", "Ir", "Ir", "Ir", "Ir", "Ir", "Ir", "W", "Ir", "W", "Ir", "Ir", "W", "Ir", "Ir", "W", "Ir", "Ir", "Ir", "Ir", "Ir", "Ir", "Al", "Al", "As", "Al", "Al", "As", "Ir", "As", "As", "As", "As", "As", "As", "Ga", "As", "As", "Ga", "Ga", "Ga", "Ga", "Al", "Al", "Al", "Al", "Al", "As", "As", "As", "As", "As", "Ga", "As", "Ga", "As", "Ga", "As", "Ga", "As", "Ga", "As", "Al", "Al", "Al", "Al", "Al", "As", "As", "As", "As", "As", "Ga", "As", "Ga", "As", "Ga", "As", "Ga", "As", "Ga", "As", "Al", "Al", "Al", "Al", "Al", "As", "As", "As", "As", "As", "Ga", "As", "Ga", "As", "Ga", "As", "Ga", "As", "Ga", "As", "Al", "Al", "Al", "Al", "Al", "As", "As", "As", "As", "As", "Ga", "As", "Ga", "As", "Ga", "As", "Ga", "As", "Ga", "As", "As", "As", "As", "As", "As", "Al", "Al", "Al", "Al", "Al", "Ga", "Ga", "Ga", "Ga", "Ga", "As", "As", "As", "As", "As", "As", "Al", "Al", "Al", "As", "As", "Al", "As", "As", "As", "Al", "Al", "Ir", "Ir", "Ir", "Ir", "Ir", "W", "Ir", "Ir", "W", "Ir", "Ir", "Ir", "Ir", "W", "Ir", "W", "Ir", "Ir", "Ir", "Ir", "Ir", "Ir", "Ir", "Ir", "Ir", "Ir", "Ir", "Ir", "W", "W", "W", "W", "Ir", "Ir", "Ir", "Ir", "Ir", "Ir", "Ir", "Ir", "Ir", "Ir", "Ir", "Ir", "W", "W", "W", "W", "Ir", "Ir", "Ir", "Ir", "Ir", "Ir", "Ir", "Ir", "Ir", "Ir", "Ir", "Ir", "W", "W", "W", "W", "Ir", "Ir", "Ir", "Ir", "Ir", "Ir", "Ir", "Ir", "Ir", "Ir", "Ir", "Ir", "W", "W", "W", "W", "Ir", "Ir", "Ir", "Ir", "Ir", "Ir", "Ir", "Ir", "Ir", "Ir", "Ir", "Ir", "W", "W", "W", "W"], "cartesian_positions_angstrom": [[-3.797, 5.145, -16.331], [-18.812, 2.389, -16.319], [-8.803, 2.31, -16.295], [-13.8, 5.195, -16.296], [-16.264, 0.948, -16.383], [-8.755, 5.199, -16.311], [-3.694, 2.375, -16.338], [-1.218, 1.024, -16.338], [-11.303, 0.894, -16.302], [-11.308, 3.761, -16.302], [-6.281, 0.874, -16.313], [-18.858, 5.123, -16.31], [-6.224, 3.711, -16.284], [-13.814, 2.36, -16.283], [-16.349, 3.802, -16.296], [-1.243, 3.779, -16.294], [-17.96, 1.002, -14.289], [-15.548, 2.347, -14.253], [-10.398, 2.32, -14.208], [-0.444, 5.251, -14.28], [-2.898, 0.861, -14.236], [-7.968, 3.747, -14.197], [-5.296, 2.1, -14.211], [-15.453, 5.309, -14.186], [-12.956, 3.761, -14.116], [-10.443, 5.146, -14.136], [-5.329, 5.166, -14.109], [-12.955, 0.902, -14.103], [-7.858, 0.931, -14.068], [-2.91, 3.761, -14.089], [-0.401, 2.391, -13.982], [-17.952, 3.893, -13.952], [-2.163, 2.114, -12.272], [-18.541, 2.085, -12.27], [-12.103, 5.122, -12.28], [-8.925, 2.314, -12.251], [-13.774, 2.294, -12.236], [-8.673, 5.09, -12.259], [-6.316, 2.939, -12.218], [-16.048, 4.002, -12.233], [-19.849, 4.208, -12.129], [-4.301, 4.287, -12.069], [-6.028, 1.543, -10.21], [-9.985, 1.631, -10.052], [-18.042, 1.282, -10.046], [-16.018, 5.526, -10.134], [-2.0, 1.346, -9.995], [-14.075, 1.439, -9.978], [-4.075, 5.696, -10.024], [-11.994, 5.837, -9.928], [-20.072, 5.565, -9.941], [-8.025, 5.805, -9.9], [-6.014, 2.797, -8.067], [-18.045, 2.775, -8.046], [-2.046, 2.825, -8.018], [-14.061, 2.864, -7.995], [-10.006, 2.896, -7.987], [-16.071, 4.228, -8.049], [-12.029, 4.264, -8.051], [-4.042, 4.241, -8.041], [-7.992, 4.253, -8.029], [-20.072, 4.151, -7.99], [-16.059, 0.0, -6.022], [-18.066, 1.422, -6.022], [-12.044, 0.0, -6.022], [-14.051, 1.422, -6.022], [-8.029, 0.0, -6.022], [-10.037, 1.422, -6.022], [-4.015, 0.0, -6.022], [-6.022, 1.422, -6.022], [0.0, 0.0, -6.022], [-2.007, 1.422, -6.022], [-18.066, 2.833, -4.015], [-14.051, 2.833, -4.015], [-10.037, 2.833, -4.015], [-6.022, 2.833, -4.015], [-2.007, 2.833, -4.015], [-16.059, 4.245, -4.015], [-12.044, 4.245, -4.015], [-8.029, 4.245, -4.015], [-4.015, 4.245, -4.015], [0.0, 4.245, -4.015], [-16.059, 0.0, -2.007], [-18.066, 1.422, -2.007], [-12.044, 0.0, -2.007], [-14.051, 1.422, -2.007], [-8.029, 0.0, -2.007], [-10.037, 1.422, -2.007], [-4.015, 0.0, -2.007], [-6.022, 1.422, -2.007], [0.0, 0.0, -2.007], [-2.007, 1.422, -2.007], [-18.066, 2.833, 0.0], [-14.051, 2.833, 0.0], [-10.037, 2.833, 0.0], [-6.022, 2.833, 0.0], [-2.007, 2.833, 0.0], [-16.059, 4.245, 0.0], [-12.044, 4.245, 0.0], [-8.029, 4.245, 0.0], [-4.015, 4.245, 0.0], [0.0, 4.245, 0.0], [-16.059, 0.0, 2.007], [-18.066, 1.422, 2.007], [-12.044, 0.0, 2.007], [-14.051, 1.422, 2.007], [-8.029, 0.0, 2.007], [-10.037, 1.422, 2.007], [-4.015, 0.0, 2.007], [-6.022, 1.422, 2.007], [0.0, 0.0, 2.007], [-2.007, 1.422, 2.007], [-18.066, 2.833, 4.015], [-14.051, 2.833, 4.015], [-10.037, 2.833, 4.015], [-6.022, 2.833, 4.015], [-2.007, 2.833, 4.015], [-16.059, 4.245, 4.015], [-12.044, 4.245, 4.015], [-8.029, 4.245, 4.015], [-4.015, 4.245, 4.015], [0.0, 4.245, 4.015], [-16.059, 0.0, 6.022], [-18.066, 1.422, 6.022], [-12.044, 0.0, 6.022], [-14.051, 1.422, 6.022], [-8.029, 0.0, 6.022], [-10.037, 1.422, 6.022], [-4.015, 0.0, 6.022], [-6.022, 1.422, 6.022], [0.0, 0.0, 6.022], [-2.007, 1.422, 6.022], [-0.007, 4.13, 7.982], [-8.006, 4.256, 7.999], [-4.025, 4.168, 8.049], [-16.083, 4.271, 8.048], [-12.045, 4.29, 8.073], [-18.048, 2.84, 7.985], [-10.021, 2.902, 7.985], [-14.058, 2.902, 7.989], [-6.045, 2.821, 8.006], [-2.025, 2.746, 8.1], [-19.946, 5.548, 9.905], [-8.042, 5.72, 9.941], [-16.085, 5.766, 9.978], [-4.116, 5.605, 10.009], [-12.029, 5.726, 10.055], [-14.1, 1.512, 9.979], [-9.981, 1.507, 9.972], [-1.966, 1.13, 10.029], [-18.117, 1.504, 10.022], [-6.023, 1.477, 10.031], [-8.142, 4.32, 11.988], [-6.343, 2.59, 12.229], [-9.266, 2.069, 12.281], [-14.351, 2.23, 12.309], [-11.843, 3.574, 12.359], [-19.223, 4.77, 12.325], [-18.777, 2.092, 12.332], [-15.821, 5.106, 12.379], [-1.897, 3.623, 12.359], [-4.572, 5.073, 12.449], [-1.784, 0.959, 12.448], [-11.739, 0.552, 12.487], [-20.035, 0.749, 14.075], [-17.544, 5.022, 14.17], [-2.697, 5.062, 14.176], [-15.138, 3.588, 14.218], [-12.692, 2.098, 14.233], [-10.091, 3.677, 14.308], [-5.17, 3.483, 14.237], [-10.112, 0.763, 14.284], [-0.138, 3.52, 14.272], [-7.633, 2.083, 14.304], [-7.664, 4.946, 14.335], [-12.642, 4.934, 14.358], [-2.687, 2.222, 14.312], [-5.217, 0.818, 14.398], [-17.536, 2.183, 14.374], [-15.187, 0.741, 14.437], [-19.345, 4.984, 16.366], [-19.365, 2.119, 16.39], [-11.767, 3.529, 16.454], [-4.301, 5.024, 16.433], [-1.771, 3.657, 16.41], [-9.321, 2.207, 16.46], [-9.304, 5.036, 16.475], [-14.325, 4.988, 16.462], [-14.289, 2.201, 16.462], [-4.308, 2.197, 16.458], [-6.811, 0.718, 16.478], [-16.839, 0.688, 16.469], [-6.796, 3.579, 16.446], [-16.809, 3.617, 16.441], [-1.752, 0.77, 16.421], [-11.783, 0.755, 16.468], [-7.621, 4.98, 18.635], [-2.586, 2.172, 18.573], [-17.69, 4.975, 18.602], [-12.628, 2.153, 18.623], [-5.15, 3.599, 18.61], [-0.124, 0.744, 18.574], [-15.196, 3.586, 18.61], [-10.16, 0.762, 18.629], [-7.625, 2.174, 18.62], [-2.601, 5.033, 18.586], [-17.672, 2.18, 18.58], [-12.624, 5.003, 18.608], [-10.132, 3.599, 18.636], [-5.12, 0.751, 18.624], [-0.095, 3.586, 18.575], [-15.148, 0.766, 18.611], [-9.3, 5.005, 20.786], [-4.278, 2.17, 20.759], [-19.36, 4.999, 20.753], [-14.33, 2.171, 20.766], [-9.304, 2.182, 20.786], [-4.282, 5.014, 20.771], [-19.351, 2.174, 20.751], [-14.326, 5.014, 20.761], [-11.793, 3.595, 20.78], [-6.777, 0.754, 20.782], [-1.763, 3.586, 20.749], [-16.824, 0.758, 20.749], [-6.792, 3.582, 20.79], [-1.777, 0.76, 20.763], [-16.844, 3.59, 20.767], [-11.816, 0.748, 20.788], [-7.618, 4.994, 22.948], [-2.607, 2.157, 22.929], [-17.672, 5.012, 22.918], [-12.646, 2.173, 22.926], [-5.132, 3.577, 22.937], [-0.126, 0.75, 22.924], [-15.188, 3.599, 22.926], [-10.158, 0.757, 22.942], [-7.621, 2.172, 22.947], [-2.6, 5.002, 22.928], [-17.663, 2.185, 22.913], [-12.653, 5.013, 22.943], [-10.13, 3.595, 22.94], [-5.118, 0.764, 22.935], [-0.108, 3.591, 22.912], [-15.157, 0.759, 22.914], [-9.315, 5.006, 25.107], [-4.285, 2.152, 25.114], [-19.352, 4.992, 25.09], [-14.332, 2.168, 25.078], [-9.317, 2.182, 25.103], [-4.294, 5.015, 25.086], [-19.338, 2.196, 25.068], [-14.361, 5.026, 25.099], [-11.783, 3.576, 25.085], [-6.782, 0.748, 25.107], [-1.762, 3.567, 25.093], [-16.796, 0.791, 25.073], [-6.786, 3.579, 25.116], [-1.777, 0.74, 25.097], [-16.848, 3.612, 25.081], [-11.811, 0.792, 25.083]]}, "structure_relaxed_in_r2scan": {"lattice_angstrom": [[0.0, 5.667, 0.0], [-20.073, 0.0, 0.0], [3.635, -1.599, 43.409]], "species": ["W", "W", "W", "W", "Ir", "Ir", "Ir", "Ir", "Ir", "Ir", "Ir", "Ir", "Ir", "Ir", "Ir", "Ir", "Ir", "W", "Ir", "W", "Ir", "Ir", "W", "Ir", "Ir", "W", "Ir", "Ir", "Ir", "Ir", "Ir", "Ir", "Al", "Al", "As", "Al", "Al", "As", "Ir", "As", "As", "As", "As", "As", "As", "Ga", "As", "As", "Ga", "Ga", "Ga", "Ga", "Al", "Al", "Al", "Al", "Al", "As", "As", "As", "As", "As", "Ga", "As", "Ga", "As", "Ga", "As", "Ga", "As", "Ga", "As", "Al", "Al", "Al", "Al", "Al", "As", "As", "As", "As", "As", "Ga", "As", "Ga", "As", "Ga", "As", "Ga", "As", "Ga", "As", "Al", "Al", "Al", "Al", "Al", "As", "As", "As", "As", "As", "Ga", "As", "Ga", "As", "Ga", "As", "Ga", "As", "Ga", "As", "Al", "Al", "Al", "Al", "Al", "As", "As", "As", "As", "As", "Ga", "As", "Ga", "As", "Ga", "As", "Ga", "As", "Ga", "As", "As", "As", "As", "As", "As", "Al", "Al", "Al", "Al", "Al", "Ga", "Ga", "Ga", "Ga", "Ga", "As", "As", "As", "As", "As", "As", "Al", "Al", "Al", "As", "As", "Al", "As", "As", "As", "Al", "Al", "Ir", "Ir", "Ir", "Ir", "Ir", "W", "Ir", "Ir", "W", "Ir", "Ir", "Ir", "Ir", "W", "Ir", "W", "Ir", "Ir", "Ir", "Ir", "Ir", "Ir", "Ir", "Ir", "Ir", "Ir", "Ir", "Ir", "W", "W", "W", "W", "Ir", "Ir", "Ir", "Ir", "Ir", "Ir", "Ir", "Ir", "Ir", "Ir", "Ir", "Ir", "W", "W", "W", "W", "Ir", "Ir", "Ir", "Ir", "Ir", "Ir", "Ir", "Ir", "Ir", "Ir", "Ir", "Ir", "W", "W", "W", "W", "Ir", "Ir", "Ir", "Ir", "Ir", "Ir", "Ir", "Ir", "Ir", "Ir", "Ir", "Ir", "W", "W", "W", "W", "Ir", "Ir", "Ir", "Ir", "Ir", "Ir", "Ir", "Ir", "Ir", "Ir", "Ir", "Ir", "W", "W", "W", "W"], "cartesian_positions_angstrom": [[-3.776, 5.126, -16.288], [-18.818, 2.398, -16.273], [-8.742, 2.303, -16.24], [-13.774, 5.191, -16.241], [-16.257, 0.951, -16.348], [-8.759, 5.19, -16.267], [-3.708, 2.353, -16.319], [-1.226, 1.004, -16.313], [-11.277, 0.873, -16.255], [-11.299, 3.761, -16.28], [-6.26, 0.902, -16.302], [-18.847, 5.121, -16.274], [-6.216, 3.696, -16.264], [-13.788, 2.342, -16.232], [-16.364, 3.809, -16.241], [-1.261, 3.784, -16.259], [-17.953, 0.982, -14.274], [-15.564, 2.323, -14.261], [-10.368, 2.333, -14.213], [-0.429, 5.269, -14.27], [-2.908, 0.883, -14.233], [-7.936, 3.742, -14.18], [-5.328, 2.114, -14.196], [-15.452, 5.334, -14.158], [-12.954, 3.767, -14.119], [-10.508, 5.115, -14.095], [-5.318, 5.17, -14.121], [-12.919, 0.91, -14.078], [-7.799, 0.945, -14.047], [-2.934, 3.75, -14.078], [-0.429, 2.342, -14.023], [-17.973, 3.903, -13.954], [-2.214, 2.102, -12.274], [-18.553, 2.06, -12.268], [-12.145, 5.103, -12.251], [-8.97, 2.331, -12.245], [-13.8, 2.321, -12.237], [-8.651, 5.106, -12.272], [-6.319, 2.959, -12.164], [-16.076, 3.993, -12.227], [-19.862, 4.184, -12.136], [-4.326, 4.341, -12.069], [-6.019, 1.531, -10.189], [-9.963, 1.606, -10.039], [-18.052, 1.296, -10.034], [-16.035, 5.53, -10.14], [-1.993, 1.362, -9.989], [-14.079, 1.44, -9.988], [-4.057, 5.712, -10.03], [-11.992, 5.848, -9.912], [-20.069, 5.567, -9.962], [-7.997, 5.78, -9.918], [-6.013, 2.799, -8.073], [-18.054, 2.786, -8.052], [-2.045, 2.832, -8.024], [-14.071, 2.865, -8.007], [-10.003, 2.891, -7.994], [-16.077, 4.239, -8.037], [-12.034, 4.262, -8.042], [-4.042, 4.253, -8.044], [-7.991, 4.253, -8.015], [-20.078, 4.168, -7.988], [-16.059, 0.0, -6.022], [-18.066, 1.422, -6.022], [-12.044, 0.0, -6.022], [-14.051, 1.422, -6.022], [-8.029, 0.0, -6.022], [-10.037, 1.422, -6.022], [-4.015, 0.0, -6.022], [-6.022, 1.422, -6.022], [0.0, 0.0, -6.022], [-2.007, 1.422, -6.022], [-18.066, 2.833, -4.015], [-14.051, 2.833, -4.015], [-10.037, 2.833, -4.015], [-6.022, 2.833, -4.015], [-2.007, 2.833, -4.015], [-16.059, 4.245, -4.015], [-12.044, 4.245, -4.015], [-8.029, 4.245, -4.015], [-4.015, 4.245, -4.015], [0.0, 4.245, -4.015], [-16.059, 0.0, -2.007], [-18.066, 1.422, -2.007], [-12.044, 0.0, -2.007], [-14.051, 1.422, -2.007], [-8.029, 0.0, -2.007], [-10.037, 1.422, -2.007], [-4.015, 0.0, -2.007], [-6.022, 1.422, -2.007], [0.0, 0.0, -2.007], [-2.007, 1.422, -2.007], [-18.066, 2.833, 0.0], [-14.051, 2.833, 0.0], [-10.037, 2.833, 0.0], [-6.022, 2.833, 0.0], [-2.007, 2.833, 0.0], [-16.059, 4.245, 0.0], [-12.044, 4.245, 0.0], [-8.029, 4.245, 0.0], [-4.015, 4.245, 0.0], [0.0, 4.245, 0.0], [-16.059, 0.0, 2.007], [-18.066, 1.422, 2.007], [-12.044, 0.0, 2.007], [-14.051, 1.422, 2.007], [-8.029, 0.0, 2.007], [-10.037, 1.422, 2.007], [-4.015, 0.0, 2.007], [-6.022, 1.422, 2.007], [0.0, 0.0, 2.007], [-2.007, 1.422, 2.007], [-18.066, 2.833, 4.015], [-14.051, 2.833, 4.015], [-10.037, 2.833, 4.015], [-6.022, 2.833, 4.015], [-2.007, 2.833, 4.015], [-16.059, 4.245, 4.015], [-12.044, 4.245, 4.015], [-8.029, 4.245, 4.015], [-4.015, 4.245, 4.015], [0.0, 4.245, 4.015], [-16.059, 0.0, 6.022], [-18.066, 1.422, 6.022], [-12.044, 0.0, 6.022], [-14.051, 1.422, 6.022], [-8.029, 0.0, 6.022], [-10.037, 1.422, 6.022], [-4.015, 0.0, 6.022], [-6.022, 1.422, 6.022], [0.0, 0.0, 6.022], [-2.007, 1.422, 6.022], [-0.002, 4.135, 7.993], [-7.986, 4.286, 7.993], [-3.997, 4.18, 8.048], [-16.073, 4.258, 8.029], [-12.033, 4.326, 8.085], [-18.049, 2.824, 8.014], [-10.005, 2.935, 7.987], [-14.033, 2.915, 7.994], [-6.029, 2.84, 8.016], [-2.005, 2.721, 8.149], [-19.951, 5.489, 9.989], [-8.019, 5.748, 9.95], [-16.054, 5.75, 9.965], [-4.093, 5.629, 10.013], [-11.994, 5.792, 10.083], [-14.097, 1.52, 9.968], [-9.952, 1.549, 9.954], [-1.938, 1.135, 10.127], [-18.101, 1.437, 10.017], [-5.996, 1.502, 10.04], [-8.124, 4.322, 11.932], [-6.365, 2.615, 12.238], [-9.288, 2.133, 12.274], [-14.219, 2.296, 12.284], [-11.875, 3.546, 12.338], [-19.189, 4.671, 12.325], [-18.639, 2.123, 12.314], [-15.75, 5.047, 12.387], [-2.007, 3.59, 12.338], [-4.617, 5.081, 12.448], [-1.689, 1.024, 12.593], [-11.709, 0.468, 12.517], [-19.861, 0.698, 14.074], [-17.439, 4.981, 14.17], [-2.763, 5.041, 14.168], [-15.085, 3.536, 14.238], [-12.664, 2.059, 14.272], [-10.158, 3.646, 14.378], [-5.255, 3.508, 14.268], [-10.107, 0.753, 14.314], [-0.241, 3.418, 14.238], [-7.658, 2.086, 14.321], [-7.727, 4.94, 14.348], [-12.642, 4.89, 14.402], [-2.833, 2.252, 14.351], [-5.273, 0.81, 14.407], [-17.515, 2.152, 14.402], [-15.169, 0.738, 14.429], [-19.318, 4.929, 16.338], [-19.379, 2.112, 16.369], [-11.784, 3.509, 16.476], [-4.33, 5.034, 16.428], [-1.803, 3.677, 16.363], [-9.333, 2.195, 16.487], [-9.332, 5.007, 16.481], [-14.328, 4.98, 16.457], [-14.299, 2.168, 16.463], [-4.421, 2.182, 16.461], [-6.861, 0.707, 16.481], [-16.824, 0.672, 16.475], [-6.844, 3.568, 16.44], [-16.813, 3.612, 16.411], [-1.766, 0.762, 16.324], [-11.804, 0.718, 16.458], [-7.64, 4.969, 18.631], [-2.605, 2.151, 18.496], [-17.701, 4.954, 18.584], [-12.634, 2.123, 18.625], [-5.173, 3.589, 18.591], [-0.121, 0.713, 18.51], [-15.198, 3.585, 18.589], [-10.17, 0.737, 18.621], [-7.627, 2.166, 18.615], [-2.607, 5.034, 18.544], [-17.676, 2.174, 18.54], [-12.646, 4.988, 18.605], [-10.148, 3.584, 18.628], [-5.151, 0.738, 18.597], [-0.119, 3.567, 18.521], [-15.161, 0.747, 18.589], [-9.321, 4.99, 20.752], [-4.29, 2.156, 20.709], [-19.39, 4.979, 20.688], [-14.346, 2.165, 20.724], [-9.314, 2.168, 20.744], [-4.296, 5.003, 20.709], [-19.372, 2.155, 20.672], [-14.339, 5.003, 20.73], [-11.83, 3.579, 20.747], [-6.802, 0.746, 20.743], [-1.798, 3.566, 20.669], [-16.847, 0.756, 20.693], [-6.798, 3.567, 20.752], [-1.782, 0.747, 20.676], [-16.849, 3.577, 20.706], [-11.821, 0.732, 20.752], [-7.622, 4.982, 22.878], [-2.602, 2.147, 22.835], [-17.683, 5.003, 22.833], [-12.655, 2.156, 22.87], [-5.111, 3.577, 22.858], [-0.115, 0.735, 22.828], [-15.184, 3.591, 22.858], [-10.151, 0.744, 22.879], [-7.628, 2.157, 22.888], [-2.604, 4.991, 22.84], [-17.679, 2.18, 22.83], [-12.663, 5.002, 22.894], [-10.143, 3.582, 22.874], [-5.128, 0.744, 22.866], [-0.128, 3.567, 22.814], [-15.181, 0.75, 22.839], [-9.316, 4.99, 25.008], [-4.281, 2.151, 24.998], [-19.374, 4.964, 24.97], [-14.352, 2.155, 24.975], [-9.346, 2.168, 25.006], [-4.304, 4.99, 24.985], [-19.354, 2.168, 24.949], [-14.404, 5.026, 25.012], [-11.782, 3.554, 24.999], [-6.786, 0.724, 25.008], [-1.776, 3.541, 24.988], [-16.826, 0.788, 24.969], [-6.78, 3.566, 25.024], [-1.778, 0.729, 24.979], [-16.864, 3.601, 24.976], [-11.811, 0.78, 25.001]]}}, {"contact_face": "(10-10)", "contact_strains_percent": [0.1, -6.2], "area_angstrom2": 91.0, "formula": "Al29As52Ga25Ir79W24", "electron_barrier_eV": 0.94, "hole_barrier_eV": 0.8, "interface_energy_J_per_m2": 1.36, "k_mesh": [4, 2, 1], "largest_force_eV_per_angstrom": 0.072, "relaxation_settled": true, "thickest_mixed_layer_angstrom": 1.9, "contact_atoms": 103, "contact_atoms_over_3.6_angstrom_from_the_semiconductors": 64, "structure_from_the_learned_potential": {"lattice_angstrom": [[4.015, 5.667, 0.0], [-12.044, 5.667, 0.0], [0.424, -2.408, 41.727]], "species": ["Ir", "Ir", "Ir", "Ir", "Ir", "Ir", "Ir", "Ir", "W", "W", "W", "W", "Ir", "Ir", "Ir", "Ir", "Ir", "Ir", "Ir", "W", "Ir", "W", "W", "Al", "Ir", "Ir", "Ir", "Ir", "Ir", "Ir", "W", "Ir", "Al", "As", "Al", "Ir", "Ga", "Ir", "Al", "As", "As", "As", "Ga", "As", "As", "As", "As", "Ga", "Ga", "Ga", "Al", "Al", "Al", "Al", "As", "As", "As", "As", "Ga", "As", "Ga", "As", "Ga", "As", "Ga", "As", "Al", "Al", "Al", "Al", "As", "As", "As", "As", "Ga", "As", "Ga", "As", "Ga", "As", "Ga", "As", "Al", "Al", "Al", "Al", "As", "As", "As", "As", "Ga", "As", "Ga", "As", "Ga", "As", "Ga", "As", "Al", "Al", "Al", "Al", "As", "As", "As", "As", "Ga", "As", "Ga", "As", "Ga", "As", "Ga", "As", "As", "As", "As", "Al", "As", "Al", "Al", "Al", "Ga", "Ga", "As", "Ga", "As", "Ga", "As", "As", "As", "As", "As", "Al", "Al", "As", "Al", "Al", "Ir", "Ir", "Ir", "Al", "Ir", "Ir", "Ir", "Ir", "Ir", "Ir", "Ir", "Ir", "Ir", "Ir", "Ir", "W", "W", "W", "Ir", "W", "Ir", "Ir", "Ir", "Ir", "Ir", "Ir", "Ir", "W", "W", "W", "W", "Ir", "Ir", "Ir", "Ir", "Ir", "Ir", "Ir", "Ir", "Ir", "Ir", "Ir", "Ir", "Ir", "Ir", "Ir", "Ir", "W", "W", "W", "W", "Ir", "Ir", "Ir", "Ir", "Ir", "Ir", "Ir", "Ir", "W", "W", "W", "W", "Ir", "Ir", "Ir", "Ir", "Ir", "Ir", "Ir", "Ir"], "cartesian_positions_angstrom": [[-0.479, 2.075, -17.567], [-10.088, 8.432, -17.496], [-4.013, 5.596, -17.448], [1.018, 6.992, -17.436], [-6.525, 4.89, -17.418], [-1.419, 6.256, -17.414], [-5.069, 9.851, -17.407], [-7.57, 9.18, -17.401], [-8.323, 6.696, -16.658], [-2.155, 3.837, -16.64], [-3.244, 8.083, -16.606], [2.631, 5.229, -16.542], [-4.719, 3.113, -16.629], [-5.799, 7.351, -16.581], [-10.854, 5.959, -16.592], [0.347, 3.943, -15.765], [-2.729, 5.937, -15.137], [-1.372, 1.757, -15.104], [-7.858, 4.568, -15.042], [-0.102, 6.61, -15.02], [-9.077, 8.754, -15.004], [-6.433, 9.42, -14.991], [-5.232, 5.253, -14.949], [-9.533, 6.362, -14.306], [-1.943, 8.396, -14.295], [-3.397, 3.367, -14.27], [-4.534, 7.795, -14.178], [-7.081, 7.042, -14.046], [-7.805, 11.29, -13.867], [1.592, 5.206, -13.728], [0.673, 2.586, -13.642], [-1.107, 4.629, -13.513], [-2.145, 1.74, -12.659], [-6.743, 4.261, -12.609], [-2.485, 6.724, -12.584], [-9.112, 4.577, -12.578], [-8.812, 8.102, -12.361], [-5.021, 5.909, -12.363], [-6.05, 8.122, -12.011], [-3.132, 4.237, -12.003], [0.51, 4.222, -11.759], [-7.543, 10.233, -11.743], [-8.441, 5.396, -10.23], [-1.93, 7.069, -10.114], [-9.951, 7.33, -10.092], [-1.975, 1.52, -10.117], [-6.247, 6.817, -9.958], [-4.001, 5.721, -9.92], [-11.96, 5.936, -9.819], [0.092, 5.721, -9.792], [-2.037, 8.479, -8.087], [-6.014, 8.429, -8.057], [-2.01, 2.856, -8.046], [-9.948, 8.56, -8.002], [-8.074, 4.188, -8.08], [-4.035, 4.208, -8.017], [-7.95, 9.957, -8.004], [0.034, 4.201, -7.93], [-8.029, 5.667, -6.022], [-6.022, 7.089, -6.022], [-4.015, 5.667, -6.022], [-2.007, 7.089, -6.022], [4.015, 5.667, -6.022], [-10.037, 7.089, -6.022], [0.0, 5.667, -6.022], [-2.007, 1.422, -6.022], [-6.022, 8.5, -4.015], [-6.022, 2.833, -4.015], [2.007, 2.833, -4.015], [-2.007, 2.833, -4.015], [-8.029, 4.245, -4.015], [-4.015, 4.245, -4.015], [-8.029, 9.911, -4.015], [0.0, 4.245, -4.015], [-8.029, 5.667, -2.007], [-6.022, 7.089, -2.007], [-4.015, 5.667, -2.007], [-2.007, 7.089, -2.007], [4.015, 5.667, -2.007], [-10.037, 7.089, -2.007], [0.0, 5.667, -2.007], [-2.007, 1.422, -2.007], [-6.022, 8.5, 0.0], [-6.022, 2.833, 0.0], [-10.037, 8.5, 0.0], [-2.007, 2.833, 0.0], [-8.029, 4.245, 0.0], [-4.015, 4.245, 0.0], [-8.029, 9.911, 0.0], [0.0, 4.245, 0.0], [-8.029, 5.667, 2.007], [-6.022, 7.089, 2.007], [-4.015, 5.667, 2.007], [-2.007, 7.089, 2.007], [4.015, 5.667, 2.007], [-10.037, 7.089, 2.007], [0.0, 5.667, 2.007], [-2.007, 1.422, 2.007], [-6.022, 8.5, 4.015], [-6.022, 2.833, 4.015], [-10.037, 8.5, 4.015], [-2.007, 2.833, 4.015], [-8.029, 4.245, 4.015], [-4.015, 4.245, 4.015], [-8.029, 9.911, 4.015], [0.0, 4.245, 4.015], [-8.029, 5.667, 6.022], [-6.022, 7.089, 6.022], [-4.015, 5.667, 6.022], [-2.007, 7.089, 6.022], [4.015, 5.667, 6.022], [-10.037, 7.089, 6.022], [0.0, 5.667, 6.022], [-2.007, 1.422, 6.022], [-8.038, 4.16, 7.824], [-0.031, 4.109, 7.967], [-8.045, 9.941, 8.071], [-6.07, 8.544, 7.955], [-3.966, 4.294, 8.146], [-1.92, 8.524, 8.03], [-10.024, 8.477, 8.097], [-2.056, 2.75, 8.159], [-8.104, 5.827, 9.542], [0.006, 5.592, 9.839], [-6.12, 7.1, 9.86], [-7.973, 11.164, 10.207], [-1.864, 7.168, 10.109], [-4.07, 5.711, 10.254], [-1.975, 1.229, 10.243], [-10.108, 7.189, 10.314], [-4.106, 9.548, 11.035], [-2.288, 3.921, 11.752], [0.7, 4.741, 12.168], [-4.777, 2.898, 12.31], [-5.932, 7.014, 12.329], [-7.815, 9.756, 12.373], [-8.656, 6.154, 12.411], [-3.278, 7.683, 12.427], [1.331, 7.118, 12.742], [-10.002, 8.274, 12.79], [-4.067, 5.311, 12.794], [-0.113, 1.314, 12.881], [-1.364, 6.097, 12.996], [-6.706, 4.589, 12.947], [-5.429, 9.449, 13.046], [-0.954, 3.505, 13.76], [-7.124, 6.759, 14.587], [1.376, 4.624, 14.578], [-8.139, 10.912, 14.598], [-2.024, 8.184, 14.605], [-3.482, 3.243, 14.614], [-9.676, 6.039, 14.635], [-4.579, 7.407, 14.638], [-2.719, 5.618, 15.274], [-7.866, 4.269, 15.336], [-8.885, 8.491, 15.367], [-5.31, 4.968, 15.366], [-1.812, 1.422, 15.386], [0.631, 2.177, 15.415], [-0.318, 6.408, 15.458], [-6.354, 9.19, 15.514], [-3.332, 7.789, 16.992], [-8.375, 6.369, 17.006], [2.666, 4.957, 17.006], [-2.331, 3.563, 17.055], [-4.826, 2.866, 16.967], [-5.859, 7.071, 17.005], [-10.893, 5.658, 16.998], [0.141, 4.266, 16.948], [-6.614, 4.591, 17.817], [-7.63, 8.842, 17.87], [-0.592, 1.775, 17.826], [-1.589, 6.027, 17.831], [-4.088, 5.332, 17.842], [-5.097, 9.562, 17.846], [-10.117, 8.157, 17.802], [0.93, 6.753, 17.83], [-2.097, 8.145, 19.429], [-7.12, 6.717, 19.424], [-8.126, 10.98, 19.417], [-1.095, 3.904, 19.431], [-3.591, 3.2, 19.443], [-4.595, 7.447, 19.435], [-9.614, 6.029, 19.411], [1.416, 4.612, 19.393], [-5.354, 4.964, 20.242], [-6.362, 9.208, 20.246], [0.67, 2.136, 20.235], [-0.332, 6.383, 20.25], [-2.844, 5.678, 20.266], [-7.862, 4.253, 20.265], [-8.875, 8.501, 20.26], [-1.838, 1.424, 20.249], [-4.855, 2.848, 21.858], [-5.858, 7.077, 21.857], [-10.868, 5.679, 21.818], [0.172, 4.259, 21.862], [-2.343, 3.556, 21.868], [-3.344, 7.794, 21.879], [-8.376, 6.376, 21.876], [2.681, 4.972, 21.856], [-4.107, 5.316, 22.705], [-5.118, 9.544, 22.689], [-10.129, 8.161, 22.672], [0.922, 6.742, 22.684], [-1.577, 6.034, 22.696], [-6.607, 4.62, 22.723], [-7.611, 8.85, 22.662], [-0.575, 1.798, 22.622]]}, "structure_relaxed_in_r2scan": {"lattice_angstrom": [[4.015, 5.667, 0.0], [-12.044, 5.667, 0.0], [0.44, -2.412, 41.715]], "species": ["Ir", "Ir", "Ir", "Ir", "Ir", "Ir", "Ir", "Ir", "W", "W", "W", "W", "Ir", "Ir", "Ir", "Ir", "Ir", "Ir", "Ir", "W", "Ir", "W", "W", "Al", "Ir", "Ir", "Ir", "Ir", "Ir", "Ir", "W", "Ir", "Al", "As", "Al", "Ir", "Ga", "Ir", "Al", "As", "As", "As", "Ga", "As", "As", "As", "As", "Ga", "Ga", "Ga", "Al", "Al", "Al", "Al", "As", "As", "As", "As", "Ga", "As", "Ga", "As", "Ga", "As", "Ga", "As", "Al", "Al", "Al", "Al", "As", "As", "As", "As", "Ga", "As", "Ga", "As", "Ga", "As", "Ga", "As", "Al", "Al", "Al", "Al", "As", "As", "As", "As", "Ga", "As", "Ga", "As", "Ga", "As", "Ga", "As", "Al", "Al", "Al", "Al", "As", "As", "As", "As", "Ga", "As", "Ga", "As", "Ga", "As", "Ga", "As", "As", "As", "As", "Al", "As", "Al", "Al", "Al", "Ga", "Ga", "As", "Ga", "As", "Ga", "As", "As", "As", "As", "As", "Al", "Al", "As", "Al", "Al", "Ir", "Ir", "Ir", "Al", "Ir", "Ir", "Ir", "Ir", "Ir", "Ir", "Ir", "Ir", "Ir", "Ir", "Ir", "W", "W", "W", "Ir", "W", "Ir", "Ir", "Ir", "Ir", "Ir", "Ir", "Ir", "W", "W", "W", "W", "Ir", "Ir", "Ir", "Ir", "Ir", "Ir", "Ir", "Ir", "Ir", "Ir", "Ir", "Ir", "Ir", "Ir", "Ir", "Ir", "W", "W", "W", "W", "Ir", "Ir", "Ir", "Ir", "Ir", "Ir", "Ir", "Ir", "W", "W", "W", "W", "Ir", "Ir", "Ir", "Ir", "Ir", "Ir", "Ir", "Ir"], "cartesian_positions_angstrom": [[-0.507, 2.066, -17.571], [-10.132, 8.402, -17.478], [-4.038, 5.607, -17.439], [0.99, 7.044, -17.426], [-6.571, 4.902, -17.411], [-1.466, 6.302, -17.416], [-5.108, 9.849, -17.388], [-7.615, 9.172, -17.357], [-8.371, 6.686, -16.616], [-2.172, 3.848, -16.601], [-3.271, 8.089, -16.564], [2.547, 5.196, -16.521], [-4.754, 3.144, -16.632], [-5.833, 7.352, -16.545], [-10.904, 5.931, -16.542], [0.28, 3.892, -15.73], [-2.764, 5.974, -15.136], [-1.457, 1.733, -15.15], [-7.861, 4.544, -15.034], [-0.124, 6.618, -15.038], [-9.109, 8.705, -14.984], [-6.468, 9.415, -14.953], [-5.234, 5.261, -14.921], [-9.558, 6.311, -14.214], [-1.958, 8.404, -14.264], [-3.401, 3.367, -14.258], [-4.544, 7.819, -14.15], [-7.095, 7.04, -14.026], [-7.918, 11.305, -13.91], [1.55, 5.187, -13.738], [0.612, 2.545, -13.605], [-1.136, 4.643, -13.503], [-2.131, 1.736, -12.685], [-6.684, 4.279, -12.565], [-2.442, 6.694, -12.573], [-9.062, 4.483, -12.538], [-8.845, 8.175, -12.366], [-5.002, 5.95, -12.33], [-6.128, 8.102, -11.966], [-3.158, 4.205, -11.994], [0.487, 4.19, -11.758], [-7.506, 10.257, -11.785], [-8.355, 5.382, -10.238], [-1.91, 7.066, -10.104], [-9.88, 7.303, -10.087], [-1.969, 1.505, -10.134], [-6.222, 6.81, -9.922], [-3.969, 5.738, -9.912], [-11.93, 5.957, -9.848], [0.105, 5.71, -9.799], [-2.03, 8.483, -8.076], [-6.01, 8.437, -8.047], [-2.005, 2.845, -8.055], [-9.934, 8.564, -8.008], [-8.066, 4.193, -8.062], [-4.026, 4.211, -8.015], [-7.94, 9.98, -8.018], [0.039, 4.197, -7.934], [-8.029, 5.667, -6.022], [-6.022, 7.089, -6.022], [-4.015, 5.667, -6.022], [-2.007, 7.089, -6.022], [4.015, 5.667, -6.022], [-10.037, 7.089, -6.022], [0.0, 5.667, -6.022], [-2.007, 1.422, -6.022], [-6.022, 8.5, -4.015], [-6.022, 2.833, -4.015], [2.007, 2.833, -4.015], [-2.007, 2.833, -4.015], [-8.029, 4.245, -4.015], [-4.015, 4.245, -4.015], [-8.029, 9.911, -4.015], [0.0, 4.245, -4.015], [-8.029, 5.667, -2.007], [-6.022, 7.089, -2.007], [-4.015, 5.667, -2.007], [-2.007, 7.089, -2.007], [4.015, 5.667, -2.007], [-10.037, 7.089, -2.007], [0.0, 5.667, -2.007], [-2.007, 1.422, -2.007], [-6.022, 8.5, 0.0], [-6.022, 2.833, 0.0], [-10.037, 8.5, 0.0], [-2.007, 2.833, 0.0], [-8.029, 4.245, 0.0], [-4.015, 4.245, 0.0], [-8.029, 9.911, 0.0], [0.0, 4.245, 0.0], [-8.029, 5.667, 2.007], [-6.022, 7.089, 2.007], [-4.015, 5.667, 2.007], [-2.007, 7.089, 2.007], [4.015, 5.667, 2.007], [-10.037, 7.089, 2.007], [0.0, 5.667, 2.007], [-2.007, 1.422, 2.007], [-6.022, 8.5, 4.015], [-6.022, 2.833, 4.015], [-10.037, 8.5, 4.015], [-2.007, 2.833, 4.015], [-8.029, 4.245, 4.015], [-4.015, 4.245, 4.015], [-8.029, 9.911, 4.015], [0.0, 4.245, 4.015], [-8.029, 5.667, 6.022], [-6.022, 7.089, 6.022], [-4.015, 5.667, 6.022], [-2.007, 7.089, 6.022], [4.015, 5.667, 6.022], [-10.037, 7.089, 6.022], [0.0, 5.667, 6.022], [-2.007, 1.422, 6.022], [-8.025, 4.16, 7.823], [-0.016, 4.087, 7.931], [-8.028, 9.958, 8.068], [-6.064, 8.549, 7.956], [-3.968, 4.279, 8.14], [-1.92, 8.503, 8.064], [-9.991, 8.474, 8.095], [-2.045, 2.734, 8.163], [-8.104, 5.859, 9.522], [0.043, 5.535, 9.838], [-6.097, 7.11, 9.869], [-7.924, 11.192, 10.224], [-1.86, 7.049, 10.114], [-4.068, 5.721, 10.234], [-1.964, 1.202, 10.21], [-10.078, 7.226, 10.296], [-3.982, 9.59, 10.992], [-2.269, 3.92, 11.804], [0.685, 4.73, 12.208], [-4.783, 2.936, 12.324], [-5.948, 7.071, 12.352], [-7.736, 9.798, 12.365], [-8.62, 6.139, 12.362], [-3.321, 7.741, 12.436], [1.413, 7.172, 12.73], [-9.894, 8.282, 12.78], [-4.051, 5.337, 12.812], [-0.048, 1.452, 12.938], [-1.383, 6.174, 12.969], [-6.682, 4.612, 12.996], [-5.337, 9.486, 13.044], [-1.014, 3.62, 13.94], [-7.142, 6.786, 14.603], [1.383, 4.64, 14.563], [-8.143, 10.948, 14.562], [-2.051, 8.187, 14.613], [-3.549, 3.213, 14.598], [-9.693, 6.056, 14.588], [-4.615, 7.388, 14.639], [-2.742, 5.624, 15.252], [-7.894, 4.272, 15.313], [-8.896, 8.503, 15.344], [-5.35, 4.95, 15.387], [-1.835, 1.436, 15.375], [0.625, 2.155, 15.448], [-0.356, 6.421, 15.478], [-6.368, 9.204, 15.478], [-3.352, 7.792, 16.995], [-8.394, 6.372, 17.01], [2.652, 4.963, 16.982], [-2.349, 3.57, 17.039], [-4.843, 2.867, 16.96], [-5.878, 7.075, 16.964], [-10.908, 5.662, 16.96], [0.122, 4.262, 16.897], [-6.624, 4.597, 17.839], [-7.638, 8.844, 17.853], [-0.604, 1.782, 17.826], [-1.596, 6.028, 17.841], [-4.107, 5.333, 17.85], [-5.122, 9.57, 17.851], [-10.139, 8.168, 17.811], [0.914, 6.765, 17.829], [-2.112, 8.146, 19.42], [-7.132, 6.722, 19.408], [-8.14, 10.984, 19.403], [-1.111, 3.902, 19.425], [-3.615, 3.209, 19.437], [-4.615, 7.454, 19.425], [-9.635, 6.034, 19.41], [1.396, 4.613, 19.37], [-5.377, 4.969, 20.255], [-6.381, 9.213, 20.253], [0.651, 2.135, 20.243], [-0.346, 6.383, 20.257], [-2.862, 5.684, 20.268], [-7.881, 4.259, 20.265], [-8.892, 8.506, 20.262], [-1.864, 1.421, 20.246], [-4.872, 2.86, 21.852], [-5.876, 7.08, 21.839], [-10.89, 5.674, 21.817], [0.158, 4.262, 21.854], [-2.355, 3.556, 21.856], [-3.362, 7.798, 21.874], [-8.403, 6.376, 21.885], [2.667, 4.972, 21.855], [-4.121, 5.315, 22.703], [-5.143, 9.524, 22.692], [-10.155, 8.155, 22.687], [0.91, 6.756, 22.688], [-1.59, 6.053, 22.687], [-6.631, 4.631, 22.755], [-7.631, 8.823, 22.679], [-0.576, 1.812, 22.633]]}}], "notes_on_the_results": {"notes": ["in 1 of its 2 cells the two crystals have mixed, so the interface isn't abrupt: the barrier there is that of the mixed layer found, and not of the contact's own crystal and face, and the interface energy includes the heat of that reaction, as far as this thin cell and short search let it go", "the search could add or remove atoms at the chemical potentials given, as if from a reservoir, and the interface energy includes what that gained; had the two crystals been their only source, with pure elements left over or the alloy's proportions shifted, the same cells would give 1.62 J/m², or less if those elements reacted in turn"]}, "run_times": ["structure search with the learned potential PET-MAD, 2 runs (209 to 260 atoms): 982 to 998 s each on 16 vCPUs (AMD EPYC).", "r²SCAN relaxation in our DFT code, 2 runs (209 to 260 atoms): 408 to 570 s each on 60 vCPUs (Intel Xeon).", "r²SCAN single point in our DFT code (260 atoms): 2,258 s on 60 vCPUs (Intel Xeon).", "r²SCAN single point in our DFT code (209 atoms): 273 s on 60 vCPUs (Intel Xeon)."]}